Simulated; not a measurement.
{"formula": "Hf3NiPd3As4", "space_group": "Pm", "property": "band gap", "method": {"name": "HSE06, without phonons or spin–orbit coupling, but for the values that name the coupling", "program": "dft", "known_error": "In our tests HSE06 closed several narrow gaps, of up to 0.3 eV, and an optical one of 0.75 eV. A zero can also be false where the real crystal has a lower symmetry."}, "structure": {"cell": {"a": 6.537, "b": 3.849, "c": 7.638, "beta": 91.77}, "sites": [["Hf", "1a", 0, 0, 0], ["Hf", "1a", 0.4948, 0, 0.1245], ["Hf", "1b", 0.5696, 0.5, 0.4991], ["Ni", "1b", 0.191, 0.5, 0.2506], ["Pd", "1a", 0.3985, 0, 0.7418], ["Pd", "1a", 0.8928, 0, 0.3787], ["Pd", "1b", 0.6717, 0.5, 0.8719], ["As", "1a", 0.282, 0, 0.4231], ["As", "1a", 0.8139, 0, 0.6904], ["As", "1b", 0.2697, 0.5, 0.9407], ["As", "1b", 0.7927, 0.5, 0.1882]], "relaxed_in": "r²SCAN", "starting_structure": "a calculated one from the Open Quantum Materials Database"}, "values": {"band_gap_eV": 0.0, "band_gap_with_spin_orbit_eV": 0.0}, "ground_state": {"method": "r²SCAN", "program": "dft", "energy_above_hull_meV_per_atom": 15, "band_gap_eV": 0.0, "band_gap_with_spin_orbit_eV": 0.0, "magnetic_order": "none"}, "notes_on_the_results": {"notes": ["The valence and conduction bands overlap, by at least 0.48 eV.", "When HSE06 is made self-consistent with spin–orbit coupling, any gap is still under 0.05 eV."]}, "run_times": {"this_property": ["HSE06 single point with band energies (11 atoms, 72 k-points, bands at 13 k-points): 60 s on 16 vCPUs (AMD EPYC).", "HSE06+SOC single point with band energies (11 atoms, 72 k-points, bands at 4 k-points): 4.8 min on 32 vCPUs (AMD EPYC).", "Together these used 2.8 vCPU-hours."]}}